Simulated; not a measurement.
{"formula": "BaYF5", "space_group": "P4/mmm", "property": "refractive index and optical absorption", "method": {"name": "r²SCAN by independent particles, moved to HSE06's gap, without excitons, local fields, phonons or spin–orbit coupling", "program": "dft", "known_error": "In our tests on 54 crystals with direct gaps over 1.2 eV, it missed the refractive index measured below the gap by 3% on average, while Abbe numbers were about a quarter too high, and absorption near the edge was often only half the measured."}, "notes": ["The onsets rest on HSE06's gap, which is too narrow in such halides, and leave out excitons, which lower a real edge and so take back part of that error. In our tests on five, that gap lay from 1.5 eV under the measured edge of absorption to 0.3 above it.", "The remaining notes are on the crystal's structure and ground state.", "The gap of a halide in r²SCAN is typically 25 to 35% too narrow, by our tests."], "structure": {"cell": {"a": 3.859, "c": 6.629}, "sites": [["Ba", "1a", 0, 0, 0], ["Y", "1d", 0.5, 0.5, 0.5], ["F", "1c", 0.5, 0.5, 0], ["F", "4i", 0, 0.5, 0.3132]], "relaxed_in": "r²SCAN", "starting_structure": "a calculated one from the Alexandria database"}, "values": {"refractive_index_at_long_wavelengths": 1.57, "electronic_permittivity": 2.47, "refractive_index_at_589_nm": 1.58, "refractive_index_at_589_nm_by_polarisation": {"across c": 1.59, "along c": 1.57}, "birefringence_at_long_wavelengths": 0.019, "birefringence_at_589_nm": 0.019, "abbe_number": 96, "onset_of_direct_absorption_at_1_per_μm_eV": 9.18, "onset_above_band_gap_eV": 0.42, "onset_of_direct_absorption_at_10_per_μm_eV": 9.43, "direct_absorption_at_589_nm_per_μm": 0, "efficiency_of_an_ideal_solar_cell_0.5_μm_thick_by_direct_absorption_percent": 0.0}, "ground_state": {"method": "r²SCAN", "program": "dft", "energy_above_hull_meV_per_atom": 31, "magnetic_order": "none"}, "notes_on_the_results": {"notes": ["Every transition is moved up by 1.38 eV, which makes the least direct gap 8.76 eV, as in HSE06. That is also its band gap.", "The transition across r²SCAN's least direct gap, at Γ, is forbidden or nearly so: its Kane energy 2|p|²/m is under 0.01 eV. The first transition at that point whose mean Kane energy is 1 eV or more lies 0.71 eV higher.", "Direct absorption that is under 1 per μm, but can still matter in a thick piece, begins at the least direct gap of 8.76 eV.", "The polarisations' onsets lie close together: their spread, from where one reaches 1 per μm to where all do, is 0.06 eV.", "Up to 16 eV, the mean ε₂, smoothed by 0.1 eV, has peaks of 0.42 at 9.5 eV and 4.6 at 12.0 eV.", "The remaining notes are on the crystal's structure and ground state.", "Another structure of this formula, one from the Materials Project in space group C2/c, lies 23 meV per atom below the crystal."]}, "run_times": {"this_property": ["HSE06 single point with band energies (7 atoms, 75 k-points, bands at 5 k-points): 9 s on 16 vCPUs (AMD EPYC).", "r²SCAN single point with independent-particle optics (7 atoms, 150 k-points, 75-point k-mesh for the optics, 63 bands, k·p interpolation between the k-points): 24 s on 4 vCPUs (Intel Xeon).", "r²SCAN single point with independent-particle optics (7 atoms, 150 k-points, 1 k-point for the optics, 27 empty bands): 6 s on 4 vCPUs (AMD EPYC).", "Together these used 4.4 vCPU-minutes."]}}